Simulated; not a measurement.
{"formula": "VCu2", "space_group": "I4/mmm", "property": "Bader charges", "method": {"name": "r²SCAN, with Bader's analysis of the density", "program": "our DFT code", "known_error": "In our tests on over 100 crystals, our DFT code's and VASP's mean charges of an element differed by 0.01 e in the median, and by about 0.3 e at most, in perchlorates, where our DFT code's match a calculation with all the electrons."}, "notes": ["A Bader charge is not an oxidation state: in a salt it's usually smaller, and in an alloy it also counts how the atoms share the space.", "Our own script averages the atoms' charges, and gives any maximum of the density on a bond between two like atoms of a non-metal or metalloid to those atoms.", "Electrons between the atoms, as in an electride, count as an atom's unless the density has a maximum there.", "The remaining notes are on the crystal's structure and ground state.", "r²SCAN can give a metal moments that are too large, or that the real one lacks, and can choose the wrong order."], "caution": "The crystal's structure or ground state is in some doubt; see the notes after the results.", "structure": {"cell": {"a": 2.568, "c": 11.167}, "sites": [["V", "2a", 0, 0, 0], ["Cu", "4e", 0, 0, 0.3282]], "relaxed_in": "r²SCAN", "starting_structure": "a calculated one from the Alexandria database"}, "values": {"mean_charges_e": {"V": 0.73, "Cu": -0.36}, "mean_basin_volumes_Å3": {"V": 11.2, "Cu": 12.8}}, "ground_state": {"method": "r²SCAN", "program": "our DFT code", "energy_above_hull_meV_per_atom": 58, "magnetic_order": "antiferromagnetic"}, "notes_on_the_results": {"notes": ["The remaining notes are on the crystal's structure and ground state.", "In its magnetic order, a distortion strains the crystal by up to 0.4%, which is averaged out in the structure that is given."]}, "run_times": {"this_property": ["Our DFT code, r²SCAN single point with Bader charges (6 atoms, 1,200 k-points, spin-polarised): 2.6 min on 4 vCPUs (Intel Xeon)."]}}